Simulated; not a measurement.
{"formula": "YFeRh4Ga2", "space_group": "P4/mmm", "property": "optical response and colour of a metal", "method": {"name": "r²SCAN", "program": "dft", "known_error": "In our tests on 21 metals, its reflectance near 633 nm missed the measured one by 4 percentage points in the median, but by 19 to 28 in copper, TiN and AuAl₂, and in an earlier test by 38 in VN."}, "notes": ["The spectrum is that of independent particles, without local fields or spin–orbit coupling. The free electrons' damping isn't calculated, but taken as 0.1 eV. The transitions between bands are smeared by 0.1 eV, and their lifetimes, which would smooth peaks and dips, are left out.", "A reflectance is a flat surface's at normal incidence, and the colour is that of its mirror reflection in daylight. They and ε are means over polarisations. The film is free-standing and has that mean ε, and the sunlight is AM1.5G. The sphere is far smaller than the wavelength, and a value for a range is a mean over photon energy. The dip is the lowest clear local minimum from 390 to 750 nm, and its place is only rough.", "These are the figures of the magnetic order that is given, and can change much with that order. The plasma energy and colour can be far off if the moments are false.", "The lowest plasmon is taken as the first energy at which ε₁ rises through zero with an ε₂ under 2, or under 5 if that zero is sharp. The strongest peak of energy loss can lie far higher. Over 8 eV ε₁ often grazes zero, so the plasmon can be many eV wide, and another zero could have counted. Its energy hasn't been tested against measurement.", "The remaining notes are on the crystal's structure and ground state.", "r²SCAN puts the magnetic metals Cr, Fe and Co too low in energy beside many of their compounds, so one that has been made can seem unstable, most of all where that element is among its competing phases.", "r²SCAN can give a metal moments that are too large, or that the real one lacks, and can choose the wrong order."], "caution": "The crystal's structure or ground state is in some doubt; see the notes after the results.", "structure": {"cell": {"a": 4.295, "c": 6.468}, "sites": [["Y", "1a", 0, 0, 0], ["Fe", "1d", 0.5, 0.5, 0.5], ["Rh", "4i", 0, 0.5, 0.2749], ["Ga", "1b", 0, 0, 0.5], ["Ga", "1c", 0.5, 0.5, 0]], "relaxed_in": "r²SCAN", "starting_structure": "a calculated one from the Open Quantum Materials Database"}, "values": {"unscreened_plasma_energy_of_free_electrons_eV": 2.71, "least_unscreened_plasma_energy_over_polarisations_eV": 2.56, "polarisation_of_plasmon_and_onset": "along c", "lowest_plasmon_eV": 14.37, "interband_onset_eV": null, "reflectance_percent": {"450 nm": 54, "550 nm": 53, "633 nm": 53, "650 nm": 53}, "permittivity_at_633_nm": {"ε1": 8.2, "ε2": 24}, "dip_in_reflectance": {"wavelength_nm": 510, "reflectance_percent": 51}, "interband_ε2": {"0.5 eV": 23, "0.75 eV": 30, "1 eV": 34, "1.25 eV": 30, "1.5 eV": 26, "2 eV": 24, "3 eV": 21, "5 eV": 6.7}, "colour_CIELAB": {"L*": 78, "a*": 1, "b*": -1, "C*": 1}, "sunlight_absorbed_by_an_opaque_piece_percent": 46, "daylight_through_a_10_nm_film_percent": 19, "width_of_hyperbolic_range_eV": 0.0, "absorption_of_a_small_sphere_in_water_um2_per_um3": {"400 to 700 nm": 10, "700 to 1350 nm": 3.8}, "mean_interband_ε2_from_800_to_2500_nm": 29}, "ground_state": {"method": "r²SCAN", "program": "dft", "energy_above_hull_meV_per_atom": 35, "magnetic_order": "ferromagnetic", "kind_of_order_is_decided_in_this_method": false}, "notes_on_the_results": {"notes": ["The free electrons' plasma energy is 2.71 eV (2.6 across c and 3.0 along c). The plasmon is given for light polarised along c, where the crystal conducts best. That polarisation's ε₁ first rises through zero at 0.40 eV, but with an ε₂ of 23 that is too damped to count as a plasmon. The lowest zero that is sharp, or has little loss, is the plasmon at 14.37 eV.", "Up to 8 eV, the mean ε₂ of the transitions between bands has a local peak of 36 at 0.9 eV. For light polarised along c, the ε₂ of the transitions between bands is already over 1 at 0.3 eV, the lowest energy that is looked at, so no onset is given. A clear window, in which it stays under 1 just above the plasmon, is looked for only where the plasmon lies under 5 eV.", "At 633 nm, depending on the polarisation, it reflects 50% across c and 59% along c, a contrast of 8 points by the unrounded values.", "The absorption of a small sphere of it in water has no strong, clear peak between 0.5 and 5 eV, but rises to 77 μm² per μm³ by 5 eV. The sphere's plasmon needs ε₁ near −3.5 and a small ε₂.", "From 2.83 eV to 3.19 eV, ε₁ is negative for one polarisation and positive for another. But to count as hyperbolic it has to be larger in size than ε₂ in both, and no such range is 0.05 eV wide. Within that stretch it comes nearest at 3.00 eV, where ε is 2.3 + 19i across c and −3.0 + 23i along c.", "The remaining notes are on the crystal's structure and ground state.", "The magnetic order is undecided, since the lowest states are too close to rank with confidence."]}, "run_times": {"this_property": ["r²SCAN single point with independent-particle optics (8 atoms, 784 k-points, 196-point k-mesh for the optics, 132 bands, k·p interpolation between the k-points, spin-polarised): 1.8 min on 4 vCPUs (AMD EPYC)."]}}